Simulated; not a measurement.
{"title": "On bare MgO(100), SnCl₄ converts the oxide: one Mg atom leaves with Cl ligands, and the rest of the reagent stays", "sort": "conversion", "process": "A model of a step in thermal atomic layer etching. Materials and reagents are varied systematically, so this pair needn't be a known or workable etch.", "surface": "bare MgO(100). The reacting atom is one of the top Mg atoms, chosen for its low coordination. It starts with 5 O as neighbours.", "notation": "Each energy is that of its equation's right side less the left, so it's negative where energy is released. What isn't in square brackets is a gas.", "series": [{"series": "On oxides, SnCl₄ converts the oxide: a metal atom leaves with Cl ligands, and the rest of the reagent stays", "what_changes": "the surface", "here": "bare MgO(100)"}, {"series": "On the (100) face of a rock-salt oxide, SnCl₄ converts the oxide: a metal atom leaves with Cl ligands, and the rest of the reagent stays", "what_changes": "the compound", "here": "MgO"}, {"series": "On bare MgO(100), a reagent converts the oxide: one Mg atom leaves with Cl ligands, and the rest of the reagent stays", "what_changes": "the reagent", "here": "SnCl₄"}, {"series": "On bare MgO(100), MCl₄ converts the oxide: one Mg atom leaves with Cl ligands, and the rest of the reagent stays", "what_changes": "the central atom M", "here": "Sn"}], "method": {"slab": "The slab was cut from the bulk crystal, with 3 planes, of which the lowest is held. Its back is bare and relaxed. For this record DFT relaxed all but the 32 held atoms of the slab's 96 (Mg₄₈O₄₈), in a periodic cell of 11.87 by 11.87 Å at 90° (1.41 nm²) that is 25 Å high.", "dft": "Plane-wave PAW DFT in our DFT code, with a cutoff of 570 eV (around which the plane waves fade out), the Γ point alone, Gaussian smearing of 0.02 eV and a dipole correction. Each gas is one molecule in a box, at the same cutoff. Structures were converged on r²SCAN+rVV10's own forces, to 0.03 eV/Å unless a doubt says otherwise, by our optimiser, in which a learned potential only chooses the next point. Each energy is then a single point with a search for lower electronic states, magnetic ones included. The values in HSE06-D3(BJ), rev-vdW-DF2, RPBE and ωB97M-V are such single points on r²SCAN+rVV10's structures, and not those methods' own minima or saddles. RPBE has no dispersion term, so can put a state that dispersion binds, as it does a large adsorbed molecule, far too high.", "search": "Each changed surface was searched with the potential PET-MAD-S 1.6, learned from r²SCAN without spin, with D3(BJ) added, in 432 relaxations from random starts, short hot dynamics, ligands placed anew and hops of anions. Only forms in which every ligand is whole and bonded to some metal atom or the new centre, and no other metal atom has moved by over 1.6 Å, were counted. Those counts include a deeper search, from new starts and with more moves of anions, for the surface with 1 Sn in place of its Mg atom, and 2 Cl adsorbed. Molecules' shapes and spins were searched with the learned potential OrbMol-v2. DFT relaxed the lowest one or few of each, and its own lowest is given. A lower form may exist."}, "known_errors": ["This sort of step hasn't been checked against measurements on surfaces.", "A search with twice the effort and another seed led DFT to a form of one of the changed surfaces over 0.1 eV lower in 11 of 46 repeated cases (by up to 1.33 eV). Those repeats were made without any deeper search. On halides, slabs with 1.5 to 2.1 times the atoms changed 12 cases' energies by 0.076 eV on average (2.1% of their mean size), and by at most 0.22. VASP, on the same structures and where it found the same total moments, changed 26 cases' energies by 0.035 eV on average (1.3% of their mean size), and by at most 0.18. A finer k-mesh changed 24 cases' energies by 0.007 eV on average (0.2% of their mean size), and by at most 0.08.", "With two or more ligands on the atom, one search alone can miss a far lower form. ", "Molecules and crystals passed our check of the changes between like cases, against measured or tabulated enthalpies, which include the vibrations that these energies lack. r²SCAN+rVV10's mean errors, with their shares of the enthalpies' mean size, were 0.17 eV (5%) for 19 sublimations of halides, 0.10 eV (9%) for 13 gaseous dimers and adducts, 0.31 eV (33%) for 9 gas reactions that each exchange two to four F for Cl (half of it from InF₃ alone) and 0.33 eV (35%) for 4 reactions that form gaseous acetylacetonates. In the first two groups its values mostly lie above the enthalpies. On r²SCAN+rVV10's structures the four shares were 4, 8, 50 and 52% in HSE06-D3(BJ); 11, 10, 39 and 46% in rev-vdW-DF2; 43, 42, 41 and 53% in RPBE; 4, 5, 35 and 24% in ωB97M-V.", "Energies are electronic ones, extrapolated to no smearing, with no zero-point, thermal or entropy terms and no spin–orbit coupling. They hold for this slab and coverage, and the slab's size wasn't varied for this case.", "These are differences between minima. No barrier was calculated, nor any decomposition of the ligands, and each gas is the one written molecule, though some would condense or form larger ones.", "A conversion counts from the free reagent and the bare surface, so it includes the binding of all that stays. The merely adsorbed reagent may lie far lower, so a negative value doesn't show that the oxide is etched."], "values": [{"quantity": "energy of the conversion", "definition": "[the starting surface] + SnCl₄ → [the surface with 1 Sn in place of its Mg atom, and 2 Cl adsorbed] + MgCl₂", "eV": {"r²SCAN+rVV10": 0.03, "HSE06-D3(BJ)": -0.06, "rev-vdW-DF2": 0.32, "RPBE": 0.7, "ωB97M-V": 0.04}, "agreement": "The 4 methods with dispersion disagree on the sign, and span 0.38 eV."}], "states": {"about": "All of these are r²SCAN+rVV10's, unless a key names another method. An atom's number is its place in the cell, and a bonded neighbour is any atom within about 1.3 times the sum of the covalent radii. A slab's gap and edges are those of the whole thin slab at its k-points, surface states and underside included, so they aren't the material's own. Where a molecule has no bound empty level, its LUMO is a state of its box. The dipole is the whole cell's, and is positive where its positive end is on top. Numbers differ from state to state. Positions are those of the reacting atom, its ligands and their bonded neighbours, or of the atoms around a vacancy, with the vacuum along +z.", "each": [{"state": "the starting surface", "formula": "Mg₄₈O₄₈", "bonded_neighbours_Å": {"Mg74": "O58 2.08, O90 2.10, O89 2.10, O85 2.10, O86 2.10"}, "bonds_that_tie_it_to_the_surface_Å": {"Mg74": [2.08, 2.1, 2.1, 2.1, 2.1]}, "bader_charges_e": {"Mg74": 1.74}, "gap_eV": {"r²SCAN+rVV10": 4.09, "HSE06-D3(BJ)": 4.89}, "band_edges_from_the_vacuum_eV": {"r²SCAN+rVV10": {"highest_filled": -5.45, "lowest_empty": -1.36}, "HSE06-D3(BJ)": {"highest_filled": -6.1, "lowest_empty": -1.22}}, "dipole_e_Å": 0.0, "positions_Å": "O58 5.91 2.96 8.12; Mg74 5.91 2.96 10.20; O85 4.43 1.48 10.24; O86 4.43 4.44 10.24; O89 7.40 1.48 10.24; O90 7.40 4.44 10.24"}, {"state": "SnCl₄", "formula": "SnCl₄", "bonded_neighbours_Å": {"Sn1": "Cl5 2.30, Cl4 2.30, Cl2 2.30, Cl3 2.30"}, "bader_charges_e": {"Sn1": 2.08, "Cl5": -0.52}}, {"state": "the surface with 1 Sn in place of its Mg atom, and 2 Cl adsorbed", "formula": "Mg₄₇SnO₄₈Cl₂", "other_starts_relaxed_by_dft_lie_higher_by_eV": [0.06, 0.07, 0.07], "bonded_neighbours_Å": {"Sn96": "O85 2.05, O89 2.09, O84 2.09, O88 2.09, O58 2.26, Cl97 2.37"}, "bonds_that_tie_it_to_the_surface_Å": {"Sn96": [2.05, 2.09, 2.09, 2.09, 2.26]}, "ligands'_bonds_to_metal_atoms_Å": ["Cl: Cl97–Sn96 2.37", "Cl: Cl98–Mg71 2.32"], "bader_charges_e": {"Sn96": 2.43, "Cl97": -0.64, "Cl98": -0.89, "sum over the ligands": -1.53}, "gap_eV": {"r²SCAN+rVV10": 3.16, "HSE06-D3(BJ)": 3.85}, "band_edges_from_the_vacuum_eV": {"r²SCAN+rVV10": {"highest_filled": -6.21, "lowest_empty": -3.05}, "HSE06-D3(BJ)": {"highest_filled": -6.79, "lowest_empty": -2.94}}, "dipole_e_Å": -1.36, "positions_Å": "O58 5.92 2.95 8.20; Mg71 2.89 5.98 10.52; O84 4.46 1.48 10.22; O85 4.48 4.39 10.20; O88 7.39 1.48 10.20; O89 7.39 4.42 10.22; Sn96 5.92 2.95 10.46; Cl97 6.02 2.85 12.83; Cl98 2.97 5.91 12.84"}, {"state": "MgCl₂", "formula": "MgCl₂", "bonded_neighbours_Å": {"Mg1": "Cl3 2.17, Cl2 2.17"}, "bader_charges_e": {"Mg1": 1.7, "Cl2": -0.85, "Cl3": -0.85}, "homo_lumo_gap_eV": {"r²SCAN+rVV10": 5.94, "HSE06-D3(BJ)": 6.44}, "positions_Å": "Mg1 8.50 8.00 8.00; Cl2 10.53 7.66 8.71; Cl3 6.48 8.34 7.29"}]}, "run_times": ["r²SCAN+rVV10 relaxation in our DFT code, with the learned potential PET-MAD choosing the steps, 5 runs (96 to 98 atoms): 31 to 121 s each on 16 vCPUs (AMD EPYC, Intel Xeon).", "r²SCAN+rVV10 single point in our DFT code, with a search for lower electronic states, 5 runs (96 to 98 atoms): 44 to 173 s each on 16 vCPUs (AMD EPYC, AMD EPYC 9755, Intel Xeon).", "search for low forms with the learned potential PET-MAD and D3(BJ), 4 runs (97 to 98 atoms): 1,384 to 1,869 s each on 16 vCPUs (AMD EPYC, Intel Xeon).", "search for low forms with the learned potential PET-MAD and D3(BJ) (96 atoms): 1,757 s on 32 vCPUs (AMD EPYC).", "rev-vdW-DF2 single point in our DFT code, with a search for lower electronic states, 2 runs (96 to 98 atoms): 24 to 122 s each on 16 vCPUs (AMD EPYC, Intel Xeon Platinum 8259CL).", "RPBE single point in our DFT code, with a search for lower electronic states, 2 runs (96 to 98 atoms): 19 to 34 s each on 16 vCPUs (AMD EPYC).", "HSE06-D3(BJ) single point in our DFT code, with a search for lower electronic states, 2 runs (96 to 98 atoms): 13 to 15 s each on one H100.", "ωB97M-V single point in our DFT code, with a search for lower electronic states (96 atoms): 21 s on one H200.", "search for a molecule's low forms with the learned potential OrbMol-v2, 2 runs (3 to 5 atoms): 8 to 13 s each on 8 vCPUs (AMD EPYC).", "r²SCAN+rVV10 relaxation of a molecule in our DFT code, with the learned potential OrbMol-v2 choosing the steps, 2 runs (3 to 5 atoms): 14 to 20 s each on 16 vCPUs (AMD EPYC).", "r²SCAN+rVV10 single point of a molecule in our DFT code, with a search for lower electronic states, 2 runs (3 to 5 atoms): 30 to 36 s each on 8 vCPUs (AMD EPYC).", "rev-vdW-DF2 single point of a molecule in our DFT code, with a search for lower electronic states, 2 runs (3 to 5 atoms): 20 to 24 s each on 8 vCPUs (AMD EPYC).", "RPBE single point of a molecule in our DFT code, with a search for lower electronic states, 2 runs (3 to 5 atoms): 12 s each on 8 vCPUs (AMD EPYC).", "HSE06-D3(BJ) single point of a molecule in our DFT code, with a search for lower electronic states (5 atoms): 11 s on one H200.", "ωB97M-V single point of a molecule in our DFT code, with a search for lower electronic states (5 atoms): 11 s on one H200.", "ωB97M-V single point in our DFT code, with a search for lower electronic states (98 atoms): 25 s on one H100.", "HSE06-D3(BJ) single point of a molecule in our DFT code, with a search for lower electronic states (3 atoms): 25 s on 8 vCPUs (AMD EPYC).", "ωB97M-V single point of a molecule in our DFT code, with a search for lower electronic states (3 atoms): 52 s on 8 vCPUs (AMD EPYC)."]}